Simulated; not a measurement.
{"film": "Mo3Si", "face": "Mo₃Si(110)", "precursor": "Mo(N(CH3)2)4", "co_reactants": ["SiH4", "H2"], "about": "A calculated cycle of thermal atomic layer deposition (ALD), in growth on one face of the film itself, so it says nothing of nucleation on another material. Its values are calculated, and use a measurement only where they say so. The precursor and the process may never have been tried, and volatility wasn't calculated. * marks an adsorbed species, (g) a gas and (s) a solid. Formulas show which atoms are joined, and no multiple bonds.", "caveat": "In rev-vdW-DF2's tests of this slab with Cl, CO and an adatom, a finer k-mesh than the energies' moved an energy of adsorption by up to 0.008 eV (0.5%), a wider cell (where the site was the same) by 0.005 eV (0.3%), and more held layers by 0.05 eV (3.1%), where the percentages are of those energies' mean size.", "series": ["Thermal ALD on Mo₃Si(110) with SiH4 and then H2, in which the metal's precursor changes", "Thermal ALD on Mo₃Si(110) from Mo(N(CH3)2)4, in which the co-reactant changes", "Thermal ALD from Mo(N(CH3)2)4 and SiH4 and then H2, in which the film or its face changes"], "conditions": "Mo(N(CH3)2)4 at 10 Pa for 2 s, then SiH4 at 100 Pa for 10 s, then H2 at 100 Pa for 10 s, each followed by 5 s in vacuum.", "method": {"slab": "The slab was cut from the crystal at rev-vdW-DF2's lattice (a = 4.891 Å), and is 6.7 Å thick, with its lowest 44% of atoms held and Si outermost. In rev-vdW-DF2 it had the lowest surface energy of 15 endings of 5 low-index faces that aren't polar, each in its smallest cell, at chemical potentials midway between those of the film's equilibria with its two neighbouring solids.", "dft": "Plane-wave PAW DFT in our DFT code. Each adsorbed fragment and each step was calculated alone on a slab about 11 to 14 Å wide. Learned potentials proposed poses and paths, and rev-vdW-DF2 gave the structures and the adsorbates' harmonic vibrations. r²SCAN+rVV10, optB88-vdW and RPBE are single points on those. optB88-vdW is close kin to rev-vdW-DF2, so their agreement shows little. RPBE has no dispersion, and can leave a molecule unbound on those structures, which acts as a false barrier to its landing, so its kinetics means little for bulky precursors.", "network": "The steps were listed by rule: the loss of each ligand, the scissions of small fragments, chosen transfers of H and of ligands, and the ways to volatile products. A step outside that list may be faster. A metal complex or silane that any of our cycles doses is taken only in the pose in which it lands, even where a step makes it on the face. Some have a form that is lower by 0.2 to about 2 eV, so such a step can be far too slow. A larger ligand breaks down only by the one or two routes that a rough search with the learned potential PET-MAD found easiest, and takes H in one order. That choice matters: for one Ru precursor, adding other cycles' carbon fragments cut the growth 7 to 600 times, and the precursor's own deposition thousands of times.", "rates": "Harmonic transition-state theory, on the adsorbates' own modes less a saddle's lowest, with those under 50 cm⁻¹ raised to that, and ideal gases with their full entropy. There's no tunnelling, and equivalent paths count once. Diffusion and a molecule's landing in its adsorbed state are assumed to have no barrier. An atom joins or leaves a solid, with no barrier, as a bare adatom. On a flat face a lone one usually lies well above the solid, so the last ligand may leave more easily at a real step or island. A metal atom can also do so with one of the face's O, as at a kink, and in a further run with one halogen. Either can give etching, which may or may not be real. Where DFT's layers of a compound film's own elements, or of Al or Zn, gather into islands, atoms also pass straight between those and the solids, which can speed etching as well as growth, though a step's values are a lone adatom's. Other atoms first have to leave theirs.", "simulation": "Our own mean-field rate equations, with 15 sites a nm² and nothing fitted to measurements, ran from the clean face for up to 100 cycles. Residues can go on building up for thousands, so even a growth that isn't marked as still changing may later fall, or stop. By-products never return, one with a metal, Si or B but no C or H leaves no faster than its vapour pressure in that functional allows (where it isn't also a reactant, and the calculated solids and 100 Pa of O2 can make it up; RPBE's is often many powers of ten above the others', and can give false etching), and the face keeps its structure. In a cycle, residues stay on top and block the face, and a solid that their chemical potentials favour is only noted. The precursor was also run by itself, on the steps that all its cycles on this face share, and once more with its metal's carbides, nitrides, oxides and phosphides free to grow and one atomic layer of the film within reach. Any carbon of its own can also become graphite, with no barrier, in a third such run, and in no other. In those three its own O, and its N except on a nitride, are crowded as its other fragments are. No other solid has a surface of its own, so the model can miss the growth of an oxide that ends a real window. The cycles ended sooner only where they repeated exactly, or were very slow to integrate. Any others are marked as still changing if their deposit varied by over 5% plus 0.005 atoms a nm² in the last 30, unless they swing. A swing's mean can depend on the time steps. The metal and each calculated compound of the film's two elements can grow, with no barrier to nucleation or to mixing, though a bare metal atom reaches a compound only through its pure solid, and one atomic layer of the earlier film can react in each cycle, or in the whole of a reactant's run by itself. Many windows rest on that depth. Si or B that nothing takes up stays adsorbed, so its dose limits itself by assumption. Bare foreign adatoms that are under 1e-20 a site name no solid, unless the face also holds islands of them, or bare carbon chains.", "crowding": "A fragment's binding weakens as in DFT's layers of it, or of one with the same two or more atoms other than H, and steeply beyond the densest, which a small cell can make too sharp for a large ligand. Any other, and NH3, is raised by the layer's spreading pressure times its van der Waals footprint, and if it's volatile by at most its binding. Any attraction in DFT's layers is left out, unless single atoms gather into islands. A gas with a calculated vapour pressure counts as volatile above 1e-4 Pa, a sharp switch that can itself start or stop the growth. Only this cycle's own layers lend their curves, so another cycle on this face may crowd the same fragment differently. A molecule that may lie on top of the layer takes almost no room, so one that evaporates slowly can pile up past a layer. A metal complex's saddle is raised as its reactants are, and any other by the mean of its two sides. There are no hydrogen bonds between unlike species, so NH3 and H2O are hindered too much. In 5678 of our rev-vdW-DF2 calculations of a fragment or a saddle in a layer of another, made after this rule was chosen, the mean rise was 0.52 eV, and 0.80 eV by this rule, whose mean error was 0.50 eV (77% of the rises' mean size). 40% of those layers were of O, CO, Cl or F, and 75% on pure metals. A full layer can jam, since a step's products need their whole size in it, which can give a false lack of growth. Growth can be very sensitive to those sizes: making one residue 7% smaller cut one cycle's a hundredfold, and giving fragments that differ only in H their own sizes, in place of one, moved some onsets by over 200 K, in several functionals alike. The model also assumes that H crowds only H, that bare metal atoms crowd only each other, that a co-reactant's own O, N, halogen, Si, B, Al or Zn species crowd only each other (but for O beside a halide or oxide precursor), and that all the rest crowd each other. In DFT's layers those groups do crowd each other. The assumption stands in for a real layer's defects and for reactions on top of it, so the groups' amounts can add up to more than a real face holds. One further run has a single group. Where a layer was calculated in two cells, and its lone fragment binds more strongly in the wider one than in the narrower, that gain is left out, as is any smaller repulsion."}, "checks_against_measurements": ["This model missed our pass mark against published processes (70% of each outcome right, and temperatures within 50 K, better than guessing their median and 75% in order). So did an earlier version, whose cases guided its changes. It ran at its own doses, on flat faces, and is fitted to no case, but wasn't built blind to any. Growth counted, self-limited or not, at any temperature that the paper tried, unless one foreign solid stayed favoured. The figures are rev-vdW-DF2's. Its new cases are too few for a pass. Of 6 processes that grew the metal, it grew it in 3, but all of those are just old cases with one more dose. In 6 that grew an oxide or a nitride, it grew no metal, but nothing else either. For 7 precursors, its temperatures of decomposition were a mean 219 K from the published ones (42% of the absolute temperature; +162 K with its sign), or 120 K (23%; +40 K) if their carbon can become graphite, against 85 K for guessing their median. Many of the published ones are only upper bounds, and one is disputed. On the old cases, which are no test of the changes, it grew the metal in 19 of the 24 that did (RPBE in 4, and rev-vdW-DF2 in 2 if every adsorbate crowds every other), and wrongly in 3 of the 11 that didn't. It was off by 78 K (16%; +58 K) in 18 lowest reported temperatures of growth, against 47 K for guessing, and by 267 K (50%; +255 K) in 8 of decomposition, or 126 K (24%; +37 K) with graphite, against 86 K. Temperatures outside 50 to 650 °C count as those ends, and without graphite 9 of the 15 precursors didn't decompose below 650 °C. Most of the processes that grew the metal burn the ligands of Ru, Rh or Ir, and none confirms the model's growth from a chloride, or of a silicide or an aluminide.", "Against the tabulated enthalpies of 26 whole reactions of 12 precursors (halides, carbonyls and RuO₄), for each molecule of precursor, the mean absolute error was 1.57 eV (47% of the mean size) in rev-vdW-DF2, 1.59 (47%) in r²SCAN+rVV10, 1.94 (57%) in optB88-vdW and 1.76 (52%) in RPBE. Every one was too far uphill in every method, so the methods' spread doesn't show this error. VASP repeated three of them in all but RPBE, and was a further 0.05 to 0.36 eV uphill (2% to 13% of the error). In rev-vdW-DF2, 93 differences between them of over 0.3 eV (5.1 on average) were 15% off, and 95% had the right sign. So rev-vdW-DF2 missed our pass mark (0.5 eV and 15%). For 3 that burn two precursors' ligands, the mean absolute error was 5.53 eV (8.9% of the mean size) in rev-vdW-DF2, 4.46 (7.1%) in r²SCAN+rVV10, 5.67 (9.1%) in optB88-vdW and 4.88 (7.8%) in RPBE. So rev-vdW-DF2 missed our pass mark (the same).", "Against 15 barriers of small molecules on Ru, Rh, Ir and NiAl, derived from measurements (three are those of functionals that match molecular beams, one of them RPBE), the mean absolute error was 0.41 eV (46% of the mean size) in rev-vdW-DF2, 0.50 (55%) in r²SCAN+rVV10, 0.35 (39%) in optB88-vdW and 0.16 (18%) in RPBE. On average rev-vdW-DF2 put the 7 from the gas 0.56 eV (77%) too low, the 5 splittings on the surface 0.29 eV (31%) too low and the 3 recombinations 0.28 eV (22%) too high. In rev-vdW-DF2, 29 differences between them of over 0.2 eV (0.87 on average) were 58% off, and 86% had the right sign. So rev-vdW-DF2 missed our pass mark (0.2 eV and 25%, with differences under 50% off and 85% right in sign). RPBE met it. Trends between faces are barely tested. No measured case had a halogen, a precursor or a large ligand, or was on Mo or a silicide.", "Against 9 binding energies of H, O and small molecules on Ru, Rh and Ir, derived from measurements, the mean absolute error was 0.33 eV (29% of the mean size) in rev-vdW-DF2, 0.49 (43%) in r²SCAN+rVV10, 0.33 (29%) in optB88-vdW and 0.29 (25%) in RPBE. In rev-vdW-DF2, all of them were too strong. RPBE's error is mostly that of NH₃ and two alkanes, which it binds too weakly or not at all. In rev-vdW-DF2, 7 differences between them of over 0.2 eV (0.61 on average) were 25% off, and 100% had the right sign. So rev-vdW-DF2 missed our pass mark (0.2 eV and 25%, with differences under 50% off and 85% right in sign). Trends between faces are barely tested. No measured case had a halogen, a precursor or a large ligand, or was on Mo or a compound."], "this_network": {"fragments": 55, "steps": {"with a saddle": 86, "with no saddle on their lowest proposed path": 1, "with an estimated top": 1}, "layers": 16}, "how_steps_are_given": "Each functional's list is the reaction energy and the barrier (electronic, in eV), and log10 of the rate constant per second at 200, 300 and 400 °C. All are for the bare face, and count from reactants that lie apart, so crowding changes them. A rate is the constant times each reactant's coverage, and a landing's is for one site at its dose's pressure. The bonds and the prefactor are rev-vdW-DF2's, and the prefactor goes with the electronic barrier at 300 °C. The lists of fastest steps rank only scissions, chosen transfers and desorption, and not additions or most other reverse steps, which may be faster.", "cycle": {"simulation": "rev-vdW-DF2's at 300 °C", "outcome": "growth, off the film's composition, with solid Si3N4 favoured; the deposit rises steeply with a longer dose of Mo(N(CH3)2)4, to several layers; the precursor by itself deposits more if its residues can form Mo2C", "its last cycle's balance for each Mo atom, to two figures, without traces but with side reactions, which an endless supply of gas can make huge": "Mo(N(CH3)2)4(g) + 2 SiH4(g) → MoSi2(s) + 3.3 CH3NCH2(g) + 0.34 C2H4(g) + 0.65 HCN(g) + 6.7 H2(g)", "route": "One closed route along that cycle's net flows, for one unit of MoSi2. Others run beside it, so its net reaction needn't be the balance. On balance this route takes up no H2.", "net": {"reaction": "Mo(N(CH3)2)4(g) + 2 SiH4(g) → MoSi2(s) + 4 CH3NCH2(g) + 6 H2(g)", "electronic energy, and free energy at 200, 300 and 400 °C with each gas at 1 bar, in eV": {"rev-vdW-DF2": [1.41, -3.76, -4.67, -5.6], "r²SCAN+rVV10": [1.88, -3.29, -4.2, -5.13], "optB88-vdW": [1.99, -3.18, -4.1, -5.02], "RPBE": [0.94, -4.23, -5.14, -6.07]}, "agreement": "The functionals agree on the sign at 300 °C, where they differ by up to 1.04 eV, or 23% of its mean size.", "by_other_methods": {"about": "Enthalpy at 298 K, partly from measurement. The gases and the solid's free atoms are in each method, in Gaussians, with rev-vdW-DF2's vibrations. The atoms condense by their elements' measured enthalpies of sublimation (CRC Handbook, 2000), and a compound forms from its elements in rev-vdW-DF2. It has no spin–orbit coupling, whose lowering of a heavy atom would put deposition further downhill. No rate or simulation uses it. Against the tabulated enthalpies of 12 reductions of gaseous halides and oxides by H₂, the mean absolute error was 0.46 eV (20% of the mean size) in ωB97M-V, 0.55 (23%) in ωB97M(2) and 0.35 (15%) in CCSD(T). So ωB97M-V missed our pass mark (0.5 eV and 15%). On the 26 reactions by which the slabs' methods were checked, the mean absolute error was 0.72 eV (21% of the mean size) in ωB97M-V, 0.85 (25%) in ωB97M(2) and 0.32 (9.4%) in CCSD(T). On the 3 that burn ligands, the mean absolute error was 1.68 eV (2.7% of the mean size) in ωB97M-V, 1.68 (2.7%) in ωB97M(2) and 0.32 (2.1%) in CCSD(T) (on the 1 that gave a value). No scored case had Rh or Ir.", "enthalpy_at_25_°C_eV": {"CCSD(T)": -0.03, "ωB97M-V": 0.16, "ωB97M(2)": 0.54}}}, "doses": [{"dose": "Mo(N(CH3)2)4", "sum": "Mo(N(CH3)2)4(g) + 2 Si* → MoSi2(s) + 4 CH3NCH2(g) + 2 H2(g)", "steps": [{"step": "Mo(N(CH3)2)4(g) → Mo(N(CH3)2)4*", "rev-vdW-DF2": [-1.25, 0.0, 3.7, 3.6, 3.6], "r²SCAN+rVV10": [-1.39, 0.0, 3.7, 3.6, 3.6], "optB88-vdW": [-1.39, 0.0, 3.7, 3.6, 3.6], "RPBE": [-0.08, 0.0, -1.2, -1.0, -0.9]}, {"step": "Mo(N(CH3)2)4* → Mo(CH3NCH2)(N(CH3)2)3* + H*", "rev-vdW-DF2": [-1.82, 0.0, 13.0, 13.1, 13.1], "r²SCAN+rVV10": [-1.84, 0.0, 13.0, 13.1, 12.3], "optB88-vdW": [-1.57, 0.0, 12.7, 11.8, 11.3], "RPBE": [0.13, 1.44, -6.3, -3.8, -2.0], "bonds_at_the_saddle": "C–H 1.47 Å", "log10_prefactor": 13.1}, {"step": "Mo(CH3NCH2)(N(CH3)2)3* → Mo(N(CH3)2)3* + CH3NCH2*", "rev-vdW-DF2": [-1.02, 0.27, 9.9, 10.5, 10.9], "r²SCAN+rVV10": [-0.93, 0.32, 9.4, 10.1, 10.5], "optB88-vdW": [-1.07, 0.23, 10.4, 10.9, 11.2], "RPBE": [-1.14, 0.06, 12.1, 12.3, 12.4], "bonds_at_the_saddle": "Mo–C 3.26 Å", "log10_prefactor": 12.9}, {"step": "Mo(N(CH3)2)3* → Mo(N(CH3)2)2* + N(CH3)2*", "rev-vdW-DF2": [-0.46, 0.42, 8.9, 9.7, 10.2], "r²SCAN+rVV10": [-0.5, 0.33, 9.8, 10.5, 10.9], "optB88-vdW": [-0.3, 0.5, 8.0, 9.0, 9.6], "RPBE": [-0.39, 0.3, 10.1, 10.7, 11.1], "bonds_at_the_saddle": "Mo–N 3.03 Å", "log10_prefactor": 13.3}, {"step": "Mo(N(CH3)2)2* → Mo(N(CH3)2)* + N(CH3)2*", "rev-vdW-DF2": [0.33, 0.72, 7.1, 8.4, 9.4], "r²SCAN+rVV10": [0.38, 0.77, 6.5, 7.9, 8.9], "optB88-vdW": [0.34, 0.66, 7.8, 9.0, 9.8], "RPBE": [0.28, 0.3, 10.1, 10.7, 11.2], "bonds_at_the_saddle": "Mo–N 3.13 Å", "log10_prefactor": 14.7}, {"step": "Mo(N(CH3)2)* → Mo(CH3NCH2)* + H*", "rev-vdW-DF2": [0.37, 0.87, 6.3, 7.6, 8.6], "r²SCAN+rVV10": [0.39, 0.9, 5.9, 7.3, 8.3], "optB88-vdW": [0.46, 0.92, 5.7, 7.2, 8.2], "RPBE": [0.49, 0.63, 8.6, 9.4, 9.9], "bonds_at_the_saddle": "C–H 1.70 Å", "log10_prefactor": 15.3}, {"step": "Mo(CH3NCH2)* → Mo* + CH3NCH2*", "rev-vdW-DF2": [0.45, 1.09, 1.5, 3.4, 4.8], "r²SCAN+rVV10": [0.52, 1.17, 0.5, 2.7, 4.2], "optB88-vdW": [0.45, 1.05, 1.8, 3.7, 5.1], "RPBE": [0.58, 1.16, 0.6, 2.8, 4.2], "bonds_at_the_saddle": "Mo–N 2.86 Å", "log10_prefactor": 13.0}, {"step": "N(CH3)2* → CH3NCH2* + H*", "times": "2", "rev-vdW-DF2": [0.37, 0.94, 4.1, 5.6, 6.6], "r²SCAN+rVV10": [0.41, 1.01, 3.3, 5.0, 6.1], "optB88-vdW": [0.44, 1.02, 3.2, 4.9, 6.1], "RPBE": [0.55, 1.06, 2.8, 4.6, 5.8], "bonds_at_the_saddle": "C–H 1.56 Å", "log10_prefactor": 13.9}, {"step": "CH3NCH2* → CH3NCH2(g)", "times": "4", "rev-vdW-DF2": [1.68, 1.68, 1.1, 4.0, 6.1], "r²SCAN+rVV10": [1.74, 1.74, 0.4, 3.5, 5.6], "optB88-vdW": [1.66, 1.66, 1.2, 4.1, 6.2], "RPBE": [0.68, 0.68, 11.7, 12.8, 13.1], "log10_prefactor": 18.8}, {"step": "2 H* → H2*", "times": "2", "rev-vdW-DF2": [-0.2, 0.04, 13.0, 13.1, 13.1], "r²SCAN+rVV10": [-0.16, 0.1, 13.0, 13.1, 13.1], "optB88-vdW": [-0.27, 0.0, 13.0, 13.1, 13.1], "RPBE": [-0.3, 0.0, 13.0, 13.1, 13.1], "bonds_at_the_saddle": "H–H 1.39 Å", "log10_prefactor": 13.4}, {"step": "H2* → H2(g)", "times": "2", "rev-vdW-DF2": [0.38, 0.38, 11.6, 12.2, 12.5], "r²SCAN+rVV10": [0.45, 0.45, 10.9, 11.5, 12.0], "optB88-vdW": [0.32, 0.32, 12.2, 12.6, 12.9], "RPBE": [0.16, 0.16, 13.0, 13.1, 13.1], "log10_prefactor": 15.5}, {"step": "Mo* → Mo(s)", "reaction_energy_eV": {"rev-vdW-DF2": -1.19, "r²SCAN+rVV10": -1.27, "optB88-vdW": -1.19, "RPBE": -1.09}}, {"step": "1/2 Mo(s) + Si* → 1/2 MoSi2(s)", "times": "2", "reaction_energy_eV": {"rev-vdW-DF2": -0.33, "r²SCAN+rVV10": -0.4, "optB88-vdW": -0.3, "RPBE": -0.4}}]}, {"dose": "SiH4", "sum": "2 SiH4(g) → 4 H2(g) + 2 Si*", "steps": [{"step": "SiH4(g) → SiH4*", "times": "2", "rev-vdW-DF2": [-1.39, 0.0, 5.2, 5.1, 5.1], "r²SCAN+rVV10": [-1.52, 0.0, 5.2, 5.1, 5.1], "optB88-vdW": [-1.25, 0.0, 5.2, 5.1, 5.1], "RPBE": [-0.84, 0.0, 5.2, 5.1, 5.1]}, {"step": "SiH4* → SiH3* + H*", "times": "2", "rev-vdW-DF2": [0.13, 0.2, 11.7, 12.0, 12.2], "r²SCAN+rVV10": [0.06, 0.23, 11.3, 11.7, 12.0], "optB88-vdW": [0.25, 0.25, 10.9, 11.4, 11.7], "RPBE": [0.23, 0.23, 11.1, 11.5, 11.9], "bonds_at_the_saddle": "Si–H 2.41 Å", "log10_prefactor": 13.8}, {"step": "SiH3* → SiH2* + H*", "times": "2", "rev-vdW-DF2": [0.09, 0.1, 11.9, 12.1, 12.3], "r²SCAN+rVV10": [0.13, 0.13, 11.4, 11.7, 12.0], "optB88-vdW": [0.1, 0.1, 11.8, 12.0, 12.2], "RPBE": [0.14, 0.14, 11.3, 11.6, 11.9], "bonds_at_the_saddle": "Si–H 2.32 Å", "log10_prefactor": 13.0}, {"step": "SiH2* → SiH* + H*", "times": "2", "rev-vdW-DF2": [0.23, 0.23, 10.7, 11.2, 11.5], "r²SCAN+rVV10": [0.19, 0.19, 11.1, 11.5, 11.8], "optB88-vdW": [0.29, 0.29, 10.1, 10.6, 11.1], "RPBE": [0.28, 0.28, 10.1, 10.7, 11.1], "bonds_at_the_saddle": "Si–H 2.43 Å", "log10_prefactor": 13.2}, {"step": "SiH* → Si* + H*", "times": "2", "rev-vdW-DF2": [0.02, 0.29, 10.3, 10.8, 11.1], "r²SCAN+rVV10": [0.04, 0.39, 9.2, 9.9, 10.3], "optB88-vdW": [0.14, 0.35, 9.6, 10.2, 10.6], "RPBE": [0.16, 0.37, 9.5, 10.1, 10.5], "bonds_at_the_saddle": "Si–H 1.86 Å", "log10_prefactor": 13.3}, {"step": "2 H* → H2*", "times": "4", "values": "as above"}, {"step": "H2* → H2(g)", "times": "4", "values": "as above"}]}]}, "competing_reactions": {"fastest_steps_of_each_reactant_and_ligand": {"Mo(N(CH3)2)4*": [{"step": "Mo(N(CH3)2)4* → Mo(CH3NCH2)(N(CH3)2)3* + H*", "values": "as above"}, {"step": "Mo(N(CH3)2)4* → Mo(N(CH3)2)3* + N(CH3)2*", "note": "Its lowest proposed path had no saddle. Any further barrier is the height of a pose on that path over the lowest one.", "rev-vdW-DF2": [-3.2, 0.24, 10.7, 11.2, 11.6], "r²SCAN+rVV10": [-3.18, 0.24, 10.7, 11.3, 11.6], "optB88-vdW": [-3.08, 0.24, 10.7, 11.2, 11.6], "RPBE": [-1.55, 0.52, 7.7, 8.7, 9.5], "log10_prefactor": 13.3}, {"step": "Mo(N(CH3)2)4* → Mo(N(CH3)2)4(g)", "rev-vdW-DF2": [1.25, 1.25, 5.4, 7.5, 8.9], "r²SCAN+rVV10": [1.39, 1.39, 3.9, 6.3, 7.9], "optB88-vdW": [1.39, 1.39, 3.9, 6.2, 7.9], "RPBE": [0.08, 0.08, 13.0, 13.1, 13.1], "log10_prefactor": 18.5}], "SiH4*": [{"step": "SiH4* → SiH3* + H*", "values": "as above"}, {"step": "SiH4* → SiH4(g)", "rev-vdW-DF2": [1.39, 1.39, 2.0, 4.5, 6.2], "r²SCAN+rVV10": [1.52, 1.52, 0.7, 3.4, 5.3], "optB88-vdW": [1.25, 1.25, 3.5, 5.7, 7.3], "RPBE": [0.84, 0.84, 8.0, 9.4, 10.4], "log10_prefactor": 16.8}], "H2*": [{"step": "H2* → H2(g)", "values": "as above"}, {"step": "H2* → 2 H*", "rev-vdW-DF2": [0.2, 0.24, 10.7, 11.1, 11.3], "r²SCAN+rVV10": [0.16, 0.26, 11.1, 11.4, 11.6], "optB88-vdW": [0.27, 0.27, 9.9, 10.4, 10.7], "RPBE": [0.3, 0.3, 9.7, 10.2, 10.6], "bonds_at_the_saddle": "H–H 1.39 Å", "log10_prefactor": 13.2}], "N(CH3)2*": [{"step": "N(CH3)2* → CH3NCH2* + H*", "values": "as above"}]}, "the_precursor_alone": {"about": "One dose and purge of the precursor on the clean face at 400 °C, in rev-vdW-DF2's simulation.", "gases_given_off_less_taken_up_per_nm2": {"CH3NCH2(g)": 99, "H2(g)": 81, "Mo(N(CH3)2)4(g)": -28, "HCN(g)": 12, "N2(g)": 0.17}, "left_on_each_nm2": {"C2*": 6.5, "C*": 0.072}, "one_of_its_routes": "Mo(N(CH3)2)4(g) → Mo(s) + 4 CH3NCH2(g) + 2 H2(g)", "steps": [{"step": "Mo(N(CH3)2)4(g) → Mo(N(CH3)2)4*", "values": "as above"}, {"step": "Mo(N(CH3)2)4* → Mo(CH3NCH2)(N(CH3)2)3* + H*", "values": "as above"}, {"step": "Mo(CH3NCH2)(N(CH3)2)3* → Mo(N(CH3)2)3* + CH3NCH2*", "values": "as above"}, {"step": "Mo(N(CH3)2)3* → Mo(N(CH3)2)2* + N(CH3)2*", "values": "as above"}, {"step": "Mo(N(CH3)2)2* → Mo(N(CH3)2)* + N(CH3)2*", "values": "as above"}, {"step": "Mo(N(CH3)2)* → Mo(CH3NCH2)* + H*", "values": "as above"}, {"step": "Mo(CH3NCH2)* → Mo* + CH3NCH2*", "values": "as above"}, {"step": "N(CH3)2* → CH3NCH2* + H*", "times": "2", "values": "as above"}, {"step": "CH3NCH2* → CH3NCH2(g)", "times": "4", "values": "as above"}, {"step": "2 H* → H2*", "times": "2", "values": "as above"}, {"step": "H2* → H2(g)", "times": "2", "values": "as above"}, {"step": "Mo* → Mo(s)", "values": "as above"}]}, "by_thermodynamics": {"about": "Each reactant's most favourable overall reaction by itself or with the film, whatever its rate, among the calculated solids and this network's gases, by rev-vdW-DF2's free energy at 300 °C.", "Mo(N(CH3)2)4": {"reaction": "15/2 Mo3Si(s) + Mo(N(CH3)2)4(g) → 3/2 Mo5Si3(s) + Si3N4(s) + 8 Mo2C(s) + 12 H2(g)", "electronic energy, and free energy at 200, 300 and 400 °C with each gas at 1 bar, in eV": {"rev-vdW-DF2": [-5.75, -14.14, -15.34, -16.57], "r²SCAN+rVV10": [-4.56, -12.96, -14.15, -15.38], "optB88-vdW": [-6.26, -14.66, -15.85, -17.08], "RPBE": [-2.05, -10.44, -11.64, -12.87]}, "agreement": "The functionals agree on the sign at 300 °C, where they differ by up to 4.21 eV, or 30% of its mean size."}, "SiH4": {"reaction": "5/4 Mo3Si(s) + SiH4(g) → 3/4 Mo5Si3(s) + 2 H2(g)", "electronic energy, and free energy at 200, 300 and 400 °C with each gas at 1 bar, in eV": {"rev-vdW-DF2": [-0.94, -1.47, -1.57, -1.67], "r²SCAN+rVV10": [-0.94, -1.47, -1.57, -1.67], "optB88-vdW": [-0.76, -1.29, -1.38, -1.49], "RPBE": [-0.76, -1.28, -1.38, -1.49]}, "agreement": "The functionals agree on the sign at 300 °C, where they differ by up to 0.19 eV, or 13% of its mean size."}, "H2": "none"}, "decomposition_in_the_gas": {"method": "Single points in Gaussian bases in our DFT code, on PBE0-D3(BJ) structures, for the single steps that a search with the learned potential OrbMol-v2 found likeliest. Saddles have transition-state theory's rates, and bonds that break without one a ceiling, from rejoining at every collision. The rates are for 10 Pa of the vapour in 100 Pa of N2, and are forward ones alone, so less is lost where the products rejoin. Surfaces, chains and routes of several steps aren't counted, and can be far faster. Against 5 measured rates of silanes' and aluminium alkyls' eliminations at high pressure, the rates were off by a mean factor of 18.1 in ωB97M-V, 19.8 in PBE0-D3(BJ) and 86.0 in r²SCAN-D4. As free-energy barriers, in ωB97M-V, 8 differences between them of over 0.2 eV (0.68 on average) were 29% off, and 100% had the right sign. So ωB97M-V missed our pass mark (tenfold, with differences under 50% off and 85% right in sign). No transition metal's rate was checked, nor the slowing at low pressure. These rates aren't in the simulation.", "Mo(N(CH3)2)4": {"fastest_at_400_°C": "Mo(N(CH3)2)4 → Mo(N(CH3)2)3(CH3N) + CH3", "log10 of a ceiling on the calculated channels' forward rate per second at 200, 300 and 400 °C": {"ωB97M-V": [-1.0, 2.5, 5.1], "PBE0-D3(BJ)": [0.7, 4.1, 6.2], "r²SCAN-D4": [4.8, 6.6, 6.8], "ωB97M(2)": [0.7, 4.1, 6.2]}}, "SiH4": {"fastest_at_400_°C": "SiH4 → SiH2 + H2", "doubts": ["This molecule is one of the check's. At 837 °C and high pressure, ωB97M-V's rate for single molecules is 7.4 times too slow."], "log10 of the calculated channels' forward rate per second at 200, 300 and 400 °C": {"ωB97M-V": [-13.9, -9.4, -6.3], "PBE0-D3(BJ)": [-14.8, -10.2, -6.9], "r²SCAN-D4": [-15.2, -10.5, -7.2], "ωB97M(2)": [-14.9, -10.2, -7.0], "CCSD(T)": [-14.4, -9.8, -6.7]}}, "H2": {"fastest_at_400_°C": "H2 → 2 H", "log10 of a ceiling on the calculated channels' forward rate per second at 200, 300 and 400 °C": {"ωB97M-V": [-39.8, -31.6, -25.8], "PBE0-D3(BJ)": [-38.0, -30.1, -24.5], "r²SCAN-D4": [-39.4, -31.3, -25.6], "ωB97M(2)": [-39.8, -31.6, -25.8], "CCSD(T)": [-40.2, -31.9, -26.1]}}}}, "simulated_growth": {"about": "Simulated every 25 °C. Growth is the metal's atoms a nm² in the last cycle, and counts from 0.15. It's unlimited, as in chemical vapour deposition, if it's over 30 or if a dose of the precursor by itself still deposits over a quarter as much after 200 to 1,900 s of it, on the shared steps, which lack any traps or routes that this cycle's add. That deposit may then still be changing, by tenfold or more. What one reactant deposits otherwise is named at about that share, and etching is a net loss of the metal. Such rates assume an endless supply of gas. Self-limited growth needn't be saturated, since the cycle may clear the residues that stop a reactant by itself. A window is where growth is self-limited, the metal's share of the deposit is within 9 at.% of the film's, the precursor doesn't go on depositing with its residues, and no foreign solid is named. One is named only if it's favoured at the end of every dose (in unlimited growth, of the precursor's), among the elements and the incomplete set of compounds, nearly all binary, that were calculated. The face also has to hold over one atom a nm² of each of its foreign elements, even if only in whole ligands, so a solid may be favoured within a window too. Of several, the one that gains most for each of its atoms is named, though another may be more stable. Wherever growth passed those tests as self-limited, up to five cycles were also run with the precursor's dose 100 times as long, and likewise with that of any co-reactant with Al or Zn. The precursor's part of a deposit is its metal, and that co-reactant's is all the rest. Unless that part was then under 4.5 atoms a nm², or under 7.5 times the usual growth, whole runs followed with the dose 10 and 100 times as long, and one that swings gives its mean. A rise from one length to the next is steep if each usual dose's length adds over 0.15 atoms a nm², and over a quarter of the usual growth. Growth doesn't count as self-limited where that part passes 45 atoms a nm² (80 for the precursor on a metal, with a co-reactant of Si or B, or with one of Al or Zn where the precursor alone deposits under 0.15) with or after a steep rise, even if it then levels off. Where the hundredfold dose gave under 45, but over 13.5 and over 22.5 times the usual growth, a dose 1,000 times as long was run too, which counts only if its own rise is steep. All those runs start from the clean face, which a longer dose can poison sooner, so a rise can be missed. The amounts are given up to 400 °C, and not for the further runs. All four functionals put every checked deposition from a halide, a carbonyl or RuO4 too far uphill, by about half of its enthalpy's mean size, so a lack of growth, or etching, may be false even where they agree.", "doubt": "Any metal from the precursor by itself grows at this compound face's rates, though it would soon cover the face, so such growth may be false. The precursor's carbon has no sink in the model's main runs, so any that stays shuts the face, and limits the growth by assumption. A lack of deposition by the precursor alone, or a window's upper end, is therefore no sign that it's stable. In the other limit, if its carbon can also become graphite with no barrier, which may be too easy, the precursor alone first goes on depositing at 100 °C in rev-vdW-DF2. Only bare C atoms and chains become graphite, so any other fragments can jam the face, and delay that by over 100 K. Growth counts as self-limited at 300 and 450 to 650 °C in r²SCAN+rVV10; 275 to 450 °C in optB88-vdW, though it's unlimited at a lower temperature. Only thresholds tell the two apart, so it may still rise in step with the dose. Growth counts as self-limited at 225 and 375 to 450 °C in rev-vdW-DF2, but may not be saturated, since at up to 100 K less the deposit rises steeply with a longer dose. Near or below the simulated amounts of N*, DFT's layers rebuild the face or react, so their saturation is unsure, and a real face may go on reacting.", "rev-vdW-DF2": {"°C": [100, 150, 200, 250, 300, 350, 400], "Mo in a cycle": [0.006, 0.014, 10, 14, 16, 24, 28], "Si in a cycle": [0.012, 0.029, 20, 29, 32, 49, 55], "Mo from the precursor alone, with no sink for its carbon": [0.11, 0.32, 0.59, 0.82, 0.97, 1.3, 1.7], "the same if its residues can form solids": [0.12, 0.37, 0.66, 3.1, 12, 38, 140], "Mo from the precursor alone, if its residues can form solids, and its carbon graphite, with no barrier": [0.19, 5.4, 92, 1300, 13000, 49000, 76000], "atoms a nm² in a cycle with longer doses of Mo(N(CH3)2)4": {"200 °C": {"times as long": [1, 10, 100], "Mo": [10, 65, 220], "Si": [20, 130, 450]}, "225 °C": {"times as long": [1, 10, 100], "Mo": [16, 52, 220], "Si": [33, 100, 450]}, "250 °C": {"times as long": [1, 10, 100], "Mo": [14, 56, 260], "Si": [29, 110, 520]}, "275 °C": {"times as long": [1, 10, 100], "Mo": [15, 65, 290], "Si": [30, 130, 580]}, "300 °C": {"times as long": [1, 10, 100], "Mo": [16, 74, 300], "Si": [32, 150, 600]}, "325 °C": {"times as long": [1, 10, 100], "Mo": [19, 86, 290], "Si": [38, 170, 580]}, "350 °C": {"times as long": [1, 10, 100], "Mo": [24, 85, 280], "Si": [49, 170, 560]}, "375 °C": {"times as long": [1, 10, 100], "Mo": [29, 80, 280], "Si": [58, 160, 560]}, "400 °C": {"times as long": [1, 10, 100], "Mo": [28, 72, 280], "Si": [55, 140, 560]}}, "still_changing_in_the_last_cycle": "75, 125 to 150 and 200 °C", "earlier_cycles_that_did_grow_where_the_last_doesn't,_if_ten_or_more": {"75 °C": 10, "100 °C": 19, "125 °C": 15, "150 °C": 27, "175 °C": 44}, "C left in broken ligands by its first dose": [5.2, 8.7, 12, 13, 12, 12, 13], "at_175_°C_where_the_cycles_give_no_growth": {"left_on_each_nm2": {"Si*": 18, "N*": 18}, "most_limiting_step": "Mo(CH3NCH2)(N(CH3)2)* → Mo(N(CH3)2)* + CH3NCH2*, in the dose and purge of Mo(N(CH3)2)4. Its barrier on the bare face is 1.20 eV. Made ten times faster both ways, it raises the growth a few cycles later from 0.1 to 0.21, the most of 28 tried that pile up no residue. Over the last 20 of 200 more cycles the mean growth is 0.21 with that haste, and 0.1 without."}}, "r²SCAN+rVV10": {"outcomes": {"50 to 200 °C": "no growth of Mo3Si, with solid Si3N4 favoured", "225 °C": "unlimited growth, off the film's composition, with solid Si3N4 favoured", "250 °C": "unlimited growth, off the film's composition, with solid C favoured; a dose converts or removes nearly all of the main solid within reach, so the amounts may depend on that assumed depth", "275 °C": "unlimited growth, off the film's composition, with solid C favoured", "300 °C": "self-limited growth, off the film's composition, with solid Si3N4 favoured", "325 to 375 °C": "growth, off the film's composition, with solid Si3N4 favoured; the deposit rises steeply with a longer dose of Mo(N(CH3)2)4, to several layers; the precursor by itself deposits more if its residues can form Mo2C", "400 to 425 °C": "growth, off the film's composition; the deposit rises steeply with a longer dose of Mo(N(CH3)2)4, to several layers; the precursor by itself deposits more if its residues can form Mo2C", "450 °C": "self-limited growth, off the film's composition; the precursor by itself deposits more if its residues can form Mo2C", "475 to 650 °C": "self-limited growth, off the film's composition; the precursor by itself deposits more if its residues can form MoC"}, "°C": [100, 150, 200, 250, 300, 350, 400], "Mo in a cycle": [0.082, 0.011, 0.027, 47, 28, 22, 20], "Si in a cycle": [0.16, 0.021, 0.054, 94, 56, 43, 40], "Mo from the precursor alone, with no sink for its carbon": [0.025, 0.061, 0.41, 0.51, 1.2, 0.71, 0.5], "the same if its residues can form solids": [0.026, 0.078, 0.41, 1.0, 3.9, 15, 30], "Mo from the precursor alone, if its residues can form solids, and its carbon graphite, with no barrier": [0.059, 0.014, 34, 490, 5200, 36000, 100000], "atoms a nm² in a cycle with longer doses of Mo(N(CH3)2)4": {"300 °C": {"times as long": [1, 10, 100], "Mo": [28, 88, 320], "Si": [56, 180, 630]}, "325 °C": {"times as long": [1, 10, 100], "Mo": [24, 86, 340], "Si": [48, 170, 670]}, "350 °C": {"times as long": [1, 10, 100], "Mo": [22, 83, 350], "Si": [43, 170, 700]}, "375 °C": {"times as long": [1, 10, 100], "Mo": [20, 86, 350], "Si": [40, 170, 700]}, "400 °C": {"times as long": [1, 10, 100], "Mo": [20, 96, 310], "Si": [40, 190, 620]}}, "still_changing_in_the_last_cycle": "100, 150 to 175 and 225 to 250 °C", "earlier_cycles_that_did_grow_where_the_last_doesn't,_if_ten_or_more": {"100 °C": 30, "125 °C": 12, "150 °C": 10, "175 °C": 16, "200 °C": 30}, "C left in broken ligands by its first dose": [4.7, 8.5, 9.0, 13, 14, 13, 12], "at_200_°C_where_the_cycles_give_no_growth": {"left_on_each_nm2": {"Si*": 18, "N*": 18}, "most_limiting_step": "Mo(CH3NCH2)(N(CH3)2)* → Mo(N(CH3)2)* + CH3NCH2*, in the dose and purge of Mo(N(CH3)2)4. Its barrier on the bare face is 1.23 eV. Made ten times faster both ways, it raises the growth a few cycles later from 0.027 to 0.054, the most of 25 tried that pile up no residue. Over the last 20 of 200 more cycles the mean growth is 0.052 with that haste, and 0.026 without."}}, "optB88-vdW": {"outcomes": {"50 to 150 °C": "no growth of Mo3Si, with solid Si3N4 favoured", "175 °C": "unlimited growth, off the film's composition, with solid Si3N4 favoured", "200 °C": "growth, off the film's composition, with solid Si3N4 favoured; the deposit rises steeply with a longer dose of Mo(N(CH3)2)4, to several layers", "225 to 250 °C": "unlimited growth, off the film's composition, with solid C favoured; a dose converts or removes nearly all of the main solid within reach, so the amounts may depend on that assumed depth", "275 °C": "self-limited growth, off the film's composition", "300 to 400 °C": "self-limited growth, off the film's composition; the precursor by itself deposits more if its residues can form Mo2C", "475 °C": "growth, off the film's composition; the deposit rises steeply with a longer dose of Mo(N(CH3)2)4, to several layers; the precursor by itself deposits more if its residues can form MoC", "500 to 625 °C": "unlimited growth, off the film's composition, with solid C favoured; the precursor by itself deposits more if its residues can form MoC", "650 °C": "unlimited growth, off the film's composition, with solid C favoured; a dose converts or removes nearly all of the main solid within reach, so the amounts may depend on that assumed depth; the precursor by itself deposits more if its residues can form MoC"}, "°C": [100, 150, 200, 250, 300, 350, 400], "Mo in a cycle": [0.027, 0.027, 26, 47, 21, 17, 21], "Si in a cycle": [0.053, 0.054, 51, 94, 41, 34, 42], "Mo from the precursor alone, with no sink for its carbon": [0.085, 0.082, 1.3, 1.2, 0.95, 1.2, 1.9], "the same if its residues can form solids": [0.087, 0.1, 1.4, 2.0, 7.5, 23, 78], "Mo from the precursor alone, if its residues can form solids, and its carbon graphite, with no barrier": [0.23, 8.9, 160, 1500, 7600, 33000, 120000], "atoms a nm² in a cycle with longer doses of Mo(N(CH3)2)4": {"200 °C": {"times as long": [1, 10, 100], "Mo": [26, 370, 640], "Si": [51, 730, 1300]}, "300 °C": {"times as long": [1, 10, 100], "Mo": [21, 48, 160], "Si": [41, 95, 320]}, "325 °C": {"times as long": [1, 10, 100], "Mo": [18, 52, 160], "Si": [35, 100, 320]}, "350 °C": {"times as long": [1, 10, 100], "Mo": [17, 53, 170], "Si": [34, 110, 340]}, "375 °C": {"times as long": [1, 10, 100], "Mo": [19, 53, 190], "Si": [38, 110, 380]}, "400 °C": {"times as long": [1, 10, 100], "Mo": [21, 53, 230], "Si": [42, 110, 460]}}, "still_changing_in_the_last_cycle": "100 and 150 to 175 °C", "earlier_cycles_that_did_grow_where_the_last_doesn't,_if_ten_or_more": {"100 °C": 40, "125 °C": 22, "150 °C": 44}, "C left in broken ligands by its first dose": [4.8, 8.2, 10, 15, 14, 14, 14], "at_150_°C_where_the_cycles_give_no_growth": {"left_on_each_nm2": {"N*": 17, "Si*": 17, "NH*": 0.62}, "most_limiting_step": "Mo(CH3NCH2)(N(CH3)2)* → Mo(N(CH3)2)* + CH3NCH2*, in the dose and purge of Mo(N(CH3)2)4. Its barrier on the bare face is 1.17 eV. Made ten times faster both ways, it raises the growth a few cycles later from 0.026 to 0.083, the most of 28 tried that pile up no residue. Over the last 20 of 200 more cycles the mean growth is 0.053 with that haste, and 0.016 without."}}, "RPBE": {"outcomes": {"50 to 650 °C": "no growth of Mo3Si"}, "°C": [100, 150, 200, 250, 300, 350, 400], "Mo in a cycle": [0, 0, 0, 0, 0, 0, 0], "Si in a cycle": [0, 0, 0, 0, 0, 0, 0], "Mo from the precursor alone, with no sink for its carbon": [0, 0, 0, 0, 0, 0, 0], "Mo from the precursor alone, if its residues can form solids, and its carbon graphite, with no barrier": [0, 0, 0, 0, 0, 0, 0], "C left in broken ligands by its first dose": [0, 0, 0, 0, 0, 0, 0], "at_400_°C_where_the_cycles_give_no_growth": {"left_on_each_nm2": {"Si*": 15}, "most_limiting_step": "Mo(N(CH3)2)4* → Mo(N(CH3)2)3* + N(CH3)2*, in the dose and purge of Mo(N(CH3)2)4. Its barrier on the bare face is 0.52 eV. Made ten times faster both ways, it raises the growth a few cycles later from 0.00078 to 0.0078, the most of 16 tried that pile up no residue. Over the last 20 of 200 more cycles the mean growth is 0.0078 with that haste, and 0.00078 without."}}, "rev-vdW-DF2, if every adsorbate crowds every other": {"50 °C": "no growth of Mo3Si, with solid C favoured", "75 to 100 °C": "no growth of Mo3Si, with solid Si3N4 favoured", "125 °C": "no growth of Mo3Si, with solid Si3N4 favoured; the precursor by itself deposits more if its residues can form MoN", "150 °C": "no growth of Mo3Si, with solid Si3N4 favoured; the precursor by itself deposits more if its residues can form Mo2N", "175 to 200 °C": "no growth of Mo3Si, with solid Si3N4 favoured", "225 to 275 °C": "no growth of Mo3Si; the precursor by itself deposits more if its residues can form MoC", "300 to 400 °C": "no growth of Mo3Si; the precursor by itself deposits more if its residues can form Mo2C", "425 °C": "no growth of Mo3Si; the precursor by itself deposits more if its residues can form MoC", "450 °C": "the equations couldn't be integrated", "475 to 650 °C": "no growth of Mo3Si; the precursor by itself deposits more if its residues can form MoC"}}, "one_simulated_cycle": {"about": "Cycle 14 of rev-vdW-DF2's simulation at 300 °C, on each nm². Only the largest amounts are given.", "doses": [{"dose": "Mo(N(CH3)2)4", "gases_given_off_less_taken_up": {"H2(g)": 54, "CH3NCH2(g)": 53, "Mo(N(CH3)2)4(g)": -16, "HCN(g)": 9.5, "N2(g)": 0.047}, "left_after_its_purge": {"C2*": 5.8, "N*": 2.0, "Si*": 1.5}, "change_in_solids": {"MoSi2(s)": 4.8, "Mo5Si3(s)": 2.2}}, {"dose": "SiH4", "gases_given_off_less_taken_up": {"H2(g)": 64, "SiH4(g)": -32, "HCN(g)": 0.11, "N2(g)": 0.074, "C2H4(g)": 0.013}, "left_after_its_purge": {"Si*": 18, "C2*": 5.8, "N*": 1.8}, "change_in_solids": {"MoSi2(s)": 11, "Mo5Si3(s)": -2.2}}, {"dose": "H2", "gases_given_off_less_taken_up": {"H2(g)": -11, "C2H4(g)": 5.4, "HCN(g)": 0.72, "CH4(g)": 0.078, "N2(g)": 0.0093}, "left_after_its_purge": {"Si*": 18, "N*": 1.0}, "change_in_solids": {}}]}, "simulated_window_up_to_400_°C": {"rev-vdW-DF2": "none", "r²SCAN+rVV10": "none", "optB88-vdW": "none", "RPBE": "none", "agreement": "No functional has one.", "rev-vdW-DF2, if every adsorbate crowds every other": "none", "self-limited growth, without the window's other conditions": {"rev-vdW-DF2": "225 and 375 to 400 °C", "r²SCAN+rVV10": "300 °C", "optB88-vdW": "275 to 400 °C", "RPBE": "none"}}}